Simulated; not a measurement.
{"formula": "BrF", "space_group": "P2_12_12_1", "property": "band gap", "method": {"name": "HSE06, without phonons or spin–orbit coupling, but for the values that name the coupling", "program": "dft", "known_error": "In our tests on 150 semiconductors to which it gave 1 to 4 eV, HSE06 missed the measured gap by 0.3 eV on average, and was up to about 1 eV too narrow in ionic ones."}, "notes": ["HSE06's band edges were sought on its k-mesh, at points where the ground state's bands lie at or near their edges, and where its own levels pointed to a narrower gap. So a place that symmetry doesn't fix is usually taken from those bands, and is only rough.", "Coordinates of k are in the reciprocal axes of the conventional cell."], "values": {"band_gap_eV": 3.42, "gap_type": "indirect, but nearly direct", "valence_top_at": "near k = (0, 0.33, 0)", "conduction_bottom_at": "near k = (0.13, 0, 0)", "least_direct_gap_eV": 3.43, "least_direct_gap_at": "near k = (0.12, 0, 0)", "band_gap_with_spin_orbit_eV": 3.38}, "structure": {"cell": {"a": 6.696, "b": 7.721, "c": 6.78}, "sites": [["Br", "4a", 0.0889, 0.0643, 0.1855], ["Br", "4a", 0.1499, 0.7437, 0.7698], ["F", "4a", 0.0361, 0.377, 0.8617], ["F", "4a", 0.1526, 0.3925, 0.4262]], "relaxed_in": "r²SCAN+rVV10", "starting_structure": "a calculated one from the Alexandria database"}, "ground_state": {"method": "r²SCAN+rVV10", "program": "dft", "energy_above_hull_meV_per_atom": 36, "band_gap_eV": 2.36, "magnetic_order": "none"}, "notes_on_the_results": {"notes": ["At their nearest, the two edges' k-points lie 0.30 Å⁻¹ apart.", "The gap with spin–orbit coupling is HSE06's, less the 0.04 eV that the coupling takes from the gap in r²SCAN on this structure."]}, "run_times": {"this_property": ["HSE06 single point with band energies (16 atoms, 36 k-points, bands at 8 k-points): 64 s on 16 vCPUs (Intel Xeon).", "r²SCAN single point, 2 runs (16 atoms): 7 s (36 k-points) and 26 s (120 k-points) on 4 vCPUs.", "r²SCAN single point with band energies (16 atoms, 36 k-points, bands at 67 k-points): 9 s on 16 vCPUs (AMD EPYC).", "r²SCAN single point with band energies, 2 runs (16 atoms, 36 k-points): 14 s (bands at 8 k-points) and 23 s (bands at 24 k-points) on 4 vCPUs (Intel Xeon).", "r²SCAN+SOC single point with band energies (16 atoms, 36 k-points, with a search for the band edges over many further k-points): 41 s on 16 vCPUs (AMD EPYC).", "Together these used 35 vCPU-minutes.", "Of these, the runs added for a study of the band edges with spin–orbit coupling (methods run: r²SCAN, r²SCAN+SOC) used 18 vCPU-minutes.", "A calculation may also rest on runs that weren't added for it."]}}